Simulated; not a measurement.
{"property": "formation energy and charge levels of a defect in a 2D semiconductor or insulator", "host": "monolayer MoS₂ (2H) under 2% biaxial tension", "formula": "MoS2", "defect": "As on a site of S", "symbol": "As_S", "series": ["Atoms on a site of S, in monolayer MoS₂ under 2% biaxial tension, with what is put in changing", "As_S in monolayer MoS₂, with the biaxial strain changing"], "method": "Plane-wave PAW DFT in our DFT code, on a free-standing monolayer that repeats only in its plane, with no symmetry and no vibrations. r²SCAN+rVV10 made 63 rough relaxations in a cell of 48 sites at one k-point, from different sites, remade bonds, random moves and net spins, and from the lowest neutral shapes among 120 relaxations in a learned potential. The search had no starts from the learned potential PET-MAD. In 3,051 other cases its starts gave a neutral form over 0.1 eV (4% of a typical gap) below the other first starts' in 1.0%, and such a form of another defect in 2.4%. That test covered only neutral states. r²SCAN+rVV10 relaxed the lowest few at each charge in the main cell of 108 sites at Γ, and HSE06, which has no dispersion here, relaxed the lowest few of those, and each charge's shape at the next. r²SCAN+rVV10 also tried HSE06's lowest. rev-vdW-DF2 relaxed only r²SCAN+rVV10's lowest, or failing that HSE06's. Each of these three functionals has its own lattice, which is strained and held. Forces were brought under 0.025 eV/Å. The charges from −2 to +2 were tried. The screened hybrid is a single point on HSE06's structure. It is r²SCAN with a share of exact exchange that follows the sheet's calculated screening, from 6% at short range to 100% at long range. Spin–orbit coupling is only in the values that name it, which are single points with any moment along the normal. Each listed charge's lowest state in the main cell was tested by our DFT code's search for lower electronic states. A charged cell is corrected to a lone defect by our own form of the dielectric-slab correction (after Komsa and others, Phys. Rev. X 4, 031044), with r²SCAN+rVV10's static polarisabilities and the far atoms' potentials.", "lab_check_and_known_error": "This kind missed its lab check for levels, sites and ionisation energies, and passed it for the type of doping. The levels were measured by tunnelling in Mo and W dichalcogenides on substrates, while these sheets are free, and are themselves uncertain by 0.1 to 0.35 eV. With spin–orbit shifts added, HSE06's one-electron levels missed 21 measured depths by 0.30 eV on average (14% of the gap, against a mark of 10%), mostly by being shallower, and ordered 87% of clearly different pairs rightly. Its charge transition levels missed 12 by 0.29 eV (15%), the screened hybrid's by 0.27 (14%), and both ordered only 55% rightly. HSE06 had the measured type of doping in 24 of 26 cases, and the site, shape or spin in 10 of 14, some of them measured on thicker crystals, and two hosts' ionisation energies missed by 3% on average. Before doubtful measurements were set aside those were 25 of 29, 10 of 15 and, for three hosts, 6%. No formation energy was checked against a measurement. In r²SCAN+rVV10, and mostly in Mo and W dichalcogenides, a cell about twice as large moved formation energies and levels by 0.02 eV on average (under 1% of the mean energy or gap), though a shallow carrier's can move by 0.2. In that functional VASP repeated 49 formation energies to 0.02 eV on average (0.7% of their mean size), and 99 levels to under 0.01 eV (0.3% of the gap). In 59 cases from across this kind, a search with three times the starts found an HSE06 state that was over 0.1 eV lower (4% of a typical gap) at 10 of 195 charges, by up to 0.85 eV, though at none in a Mo or W dichalcogenide.", "definitions": "A defect counts as named while its guests stay near their sites and no other atom leaves its own by most of a bond. Other defects of the same atoms, such as swaps, weren't searched in full. Charge transition levels are thermodynamic, between the lowest shapes and spins found at each charge, and include the weakly screened energy of charging a sheet in vacuum. Of the band gaps, only the screened hybrid's and G₀W₀'s have that energy too, so a level just beyond another method's edge (a negative depth) can be inside a free sheet's gap. The screened hybrid's depths can be a few tenths of an eV too large, as its gap is mostly wider than G₀W₀'s and lacks spin–orbit coupling. A substrate or a dielectric would narrow the gap, and make donors and acceptors shallower. A carrier spreads over the cell if its mean weight on the outer half of the atoms is over 60% of that on all. A charge that is only such a carrier isn't counted, and a method that doesn't hold a charge has no value for its levels. A defect that is positive at mid-gap acts as a donor, and one that is negative as an acceptor, while a neutral one may still be a deep trap. There two charges are given where a level lies within 0.1 eV, and a neutral defect's spread carrier counts as given up. The screening length is 2π times the in-plane polarisability. One-electron levels are Kohn–Sham eigenvalues above that method's valence band, aligned by the far atoms with no charge correction. They're among the ten bands on either side of the last filled one, less those that spread over the cell. Without spin or spin–orbit coupling each holds two electrons. HSE06's solid reservoirs have r²SCAN+rVV10's cells, which are scaled to its own minimum unless they hold layers, chains or molecules. In a limit that is rich in one of the host's elements, the monolayer sets the other's, and no further compound is considered. A method in which the monolayer is unstable against its elements has no such limits. Heights count from the bent sheet, and nearest atoms are in Å from the defect's middle, with z along the normal. Moments are Hirshfeld's. A small v is a vacancy.", "notes": ["At the charge +2, HSE06 didn't hold a further hole at the defect.", "At the charge -2, r²SCAN+rVV10 didn't hold a further electron at the defect."], "host_values": {"lattice_constants_Å": {"HSE06": [3.213], "r²SCAN+rVV10": [3.236], "rev-vdW-DF2": [3.233]}, "bonds_in_HSE06_Å": {"Mo–S": [2.4]}, "band_gap_eV": {"HSE06": 1.75, "screened hybrid": 2.24, "r²SCAN+rVV10": 1.29, "rev-vdW-DF2": 1.31, "r²SCAN+rVV10 with spin–orbit coupling": 1.29}, "valence_band_from_the_vacuum_eV": {"HSE06": -6.28, "screened hybrid": -6.51, "r²SCAN+rVV10": -6.02, "rev-vdW-DF2": -6.06, "r²SCAN+rVV10 with spin–orbit coupling": -6.01}, "static_screening_length_in_r²SCAN+rVV10_Å": 43.9, "formation_energy_eV_per_formula_unit": {"HSE06": -2.88, "r²SCAN+rVV10": -2.74, "rev-vdW-DF2": -2.64}}, "formation_energy_when_neutral_eV": {"from solid As (R-3m) and α-S": {"HSE06": 2.13, "r²SCAN+rVV10": 2.03, "rev-vdW-DF2": 2.01}, "on the two limits": "They are lower bounds, since a guest's own compounds with the host's elements may form first, which can raise them by several eV.", "Mo-rich, with As from solid As (R-3m)": {"HSE06": 0.69, "r²SCAN+rVV10": 0.66, "rev-vdW-DF2": 0.69}, "S-rich, with As from solid As (R-3m)": {"HSE06": 2.13, "r²SCAN+rVV10": 2.03, "rev-vdW-DF2": 2.01}}, "charge_with_the_Fermi_level_at_mid_gap": {"HSE06": "-1", "screened hybrid": "-1", "r²SCAN+rVV10": "-1", "rev-vdW-DF2": "-1"}, "charges_stable_within_the_gap": {"HSE06": [0, -1], "screened hybrid": [0, -1]}, "charge_transition_levels": [{"transition": "(+1/0)", "caution": "Some of these results are doubtful; see the notes after them.", "from_the_vacuum_eV": {"HSE06": -6.59}, "above_the_valence_band_eV": {"HSE06": -0.31}, "below_the_conduction_band_eV": {"HSE06": 2.06}, "notes_on_the_results": {"caution": ["The defect overlaps its images, so this value depends on the cell's size. At the charge +1 the carrier is lower when spread over the cell in HSE06, where a higher state that holds it is counted."]}}, {"transition": "(0/-1)", "from_the_vacuum_eV": {"HSE06": -5.77, "screened hybrid": -5.72, "r²SCAN+rVV10": -5.59, "rev-vdW-DF2": -5.64, "r²SCAN+rVV10 with spin–orbit coupling": -5.58}, "above_the_valence_band_eV": {"HSE06": 0.51, "screened hybrid": 0.78, "r²SCAN+rVV10": 0.43, "rev-vdW-DF2": 0.42, "r²SCAN+rVV10 with spin–orbit coupling": 0.43}, "below_the_conduction_band_eV": {"HSE06": 1.24, "screened hybrid": 1.46, "r²SCAN+rVV10": 0.87, "rev-vdW-DF2": 0.89, "r²SCAN+rVV10 with spin–orbit coupling": 0.86}}], "agreement_of_the_methods": "HSE06, r²SCAN+rVV10 and rev-vdW-DF2 agree on the sign of the formation energy from the elements, and span 0.12 eV, or 6% of the largest. HSE06, screened hybrid, r²SCAN+rVV10 and rev-vdW-DF2 agree on its charge at mid-gap. From the vacuum, the 4 functionals' (0/-1) levels span 0.18 eV, or 10% of HSE06's gap.", "states": [{"charge": 1, "method": "HSE06", "net_spin_μB": 2, "structure": "One As lies 0.22 Å outwards and 0.05 Å sideways from a site of S, with 3 Mo at 2.54 (×2) and 2.62 Å.", "largest_moments_μB": ["Mo 0.33", "Mo 0.20", "Mo 0.17", "Mo 0.14", "As 0.12", "Mo 0.11", "Mo 0.08"], "Bader_charges_e": ["As -0.19"], "one_electron_levels_in_the_gap_eV": {"HSE06": ["0.21: down, empty, 61% on Mo, 36% on S", "0.25: down, empty, 61% on Mo, 28% on S, 12% on As"]}, "charge_correction_eV": 0.7, "nearest_atoms": ["As 0.00 0.00 1.74", "Mo 0.07 -1.84 0.00", "Mo -1.57 1.00 0.00", "Mo 1.67 0.98 -0.02", "S 0.04 0.03 -1.49", "S -1.56 -2.76 1.52", "S -3.17 0.04 1.52", "S 3.24 0.03 1.51", "S 1.64 2.81 1.51", "S -1.57 2.84 1.53", "S 1.67 -2.77 1.53"]}, {"charge": 0, "method": "HSE06", "net_spin_μB": 1, "structure": "One As lies 0.16 Å outwards from a site of S, with 3 Mo at 2.53 Å.", "largest_moments_μB": ["Mo 0.14", "Mo 0.12", "Mo 0.12", "As 0.07"], "Bader_charges_e": ["As -0.24"], "one_electron_levels_in_the_gap_eV": {"HSE06": ["0.29: down, empty, 58% on Mo, 33% on S, 8% on As"], "r²SCAN+rVV10 with spin–orbit coupling": ["0.11: empty"]}, "nearest_atoms": ["As 0.00 0.00 1.70", "Mo 1.63 0.94 0.01", "Mo 0.00 -1.88 0.01", "Mo -1.63 0.94 0.00", "S 0.00 0.00 -1.48", "S 1.61 2.80 1.53", "S -1.62 -2.79 1.53", "S -1.61 2.80 1.53", "S 1.62 -2.79 1.53", "S 3.23 -0.01 1.53", "S -3.23 -0.01 1.53"]}, {"charge": -1, "method": "HSE06", "net_spin_μB": 0, "structure": "One As lies 0.20 Å outwards from a site of S, with 3 Mo at 2.55 Å.", "Bader_charges_e": ["As -0.26"], "one_electron_levels_in_the_gap_eV": {"HSE06": ["0.07: filled, 60% on Mo, 37% on S"], "r²SCAN+rVV10 with spin–orbit coupling": ["0.07 (×2): filled"]}, "charge_correction_eV": 0.74, "nearest_atoms": ["As 0.00 0.00 1.73", "Mo 0.00 -1.87 -0.01", "Mo -1.62 0.94 -0.01", "Mo 1.62 0.94 -0.01", "S 0.00 0.00 -1.50", "S 1.61 -2.78 1.53", "S -1.61 2.78 1.53", "S 3.21 0.00 1.53", "S 1.61 2.78 1.53", "S -3.21 0.00 1.53", "S -1.61 -2.78 1.53"]}], "run_times": ["r²SCAN+rVV10 single point in our DFT code (48 atoms): 21 s on 4 vCPUs (Intel Xeon).", "r²SCAN+rVV10 rough relaxations of the search, up to eight in turn, in our DFT code, 15 runs (48 atoms): 23 to 1,433 s each on 4 vCPUs (AMD EPYC 9755).", "relaxations with a learned potential, and not DFT (48 atoms): 4 s on one shared H100.", "r²SCAN+rVV10 single point in our DFT code, 4 runs (108 atoms): 36 to 196 s each on 16 vCPUs (AMD EPYC 9755, Intel Xeon).", "r²SCAN+rVV10 relaxation in our DFT code, 6 runs (108 atoms): 73 to 359 s each on 16 vCPUs (AMD EPYC 9755, Intel Xeon 6975P-C, Intel Xeon Platinum 8488C).", "HSE06 single point in our DFT code (108 atoms): 9 s on one H200.", "HSE06 relaxation in our DFT code, 6 runs (108 atoms): 15 to 61 s each on one H100.", "HSE06 search for a lower electronic state in our DFT code, 3 runs (108 atoms): 37 to 41 s each on one H100.", "screened hybrid single point in our DFT code (108 atoms): 485 s on 16 vCPUs (AMD EPYC).", "screened hybrid single point with a search for a lower electronic state in our DFT code, 3 runs (108 atoms): 36 to 93 s each on one H100.", "rev-vdW-DF2 single point in our DFT code (108 atoms): 69 s on 16 vCPUs (Intel Xeon).", "rev-vdW-DF2 relaxation with a search for a lower electronic state in our DFT code, 3 runs (108 atoms): 110 to 296 s each on 16 vCPUs (AMD EPYC 9755).", "r²SCAN+rVV10 search for a lower electronic state in our DFT code, 2 runs (108 atoms): 301 to 564 s each on 16 vCPUs (AMD EPYC 9755).", "r²SCAN+rVV10 spin–orbit single point in our DFT code (108 atoms): 188 s on 32 vCPUs (Intel Xeon).", "r²SCAN+rVV10 spin–orbit single point with a search for a lower electronic state in our DFT code, 2 runs (108 atoms): 16 to 40 s each on one H100."]}